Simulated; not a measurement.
{"fragment": "N2", "formula": "N2", "covered_by": "(Cp)*, 3 in the cell, or 1.9 a nm²", "abbreviations": {"Cp": "cyclopentadienyl, C5H5"}, "face": "Ru(0001)", "about": "Part of a network of reactions for the thermal atomic layer deposition of Ru on itself. The slab was cut from the crystal at rev-vdW-DF2's lattice (a = 2.711, c = 4.276 Å), and is 6.4 Å thick, with its lowest 50% of atoms held. In rev-vdW-DF2's tests of this slab with Cl, CO and an adatom, a finer k-mesh than the energies' moved an energy of adsorption by up to 0.01 eV (0.5%), a wider cell (where the site was the same) by 0.01 eV (0.6%), and more held layers by 0.07 eV (3.3%), where the percentages are of those energies' mean size.", "method": "Plane-wave PAW DFT in our DFT code. rev-vdW-DF2 made the structures and vibrations, from starts that learned potentials proposed, and r²SCAN+rVV10, optB88-vdW and RPBE are single points on those structures. optB88-vdW is close kin to rev-vdW-DF2, so their agreement shows little. RPBE has no dispersion, so it binds large fragments too weakly, to the slab and to each other. A star marks what is adsorbed. Energies are electronic, with no zero-point energy unless they say so. PET-MAD ran with D3 dispersion. The slab is Ru100, with its lowest 50 atoms held, in a cell of 1.59 nm² by 22.5 Å, with a dipole correction. Its k-mesh is 2×2 shifted for structures and 3×3 shifted for energies, which are extrapolated from a Gaussian smearing of 0.2 eV. Each energy had a search for lower electronic states. rev-vdW-DF2's also tested for a magnet, and the other methods have spin only where it found one. In a bond or a structure the slab's atoms are marked (s) and the layer's (l), and z is from the slab's highest atom under the layer alone. Atoms count as bonded within 1.22 times the sum of their covalent radii plus 0.1 Å, and hollows of different stacking aren't told apart. Wavenumbers are with the slab held still, so by the reduced mass the stretch of a bond to one of its atoms is too low, by up to about half where that atom is much the lighter. The layer is held still too, so the stretch of a heavy atom's bond to one of its light atoms can be several times too low. The layer's copies are spectators, and whatever the equation names is added to them. Every structure has that same count, which stay whole on the slab but are arranged anew, and its energy is taken against the layer alone, as its own search arranged it, which needn't be the lowest way. What is added can squeeze the spectators into the rest of a small cell, which can cost more than on a wide face at this coverage. Only a metal atom that is added, bare or in a complex, may bond to spectators, and not if one of its ligands is their like. Any other bond to one counts as another species, and so as another step. Whether such a layer would form, or last at a process's temperature, isn't tested here.", "the_layer_alone_in_rev-vdW-DF2": {"copies_by_their_bonds": {"C to 1 Ru (×5)": 3}}, "known_errors": ["Against 9 binding energies of H, O and small molecules on Ru, Rh and Ir, derived from measurements, the mean absolute error was 0.33 eV (29% of the mean size) in rev-vdW-DF2, 0.49 (43%) in r²SCAN+rVV10, 0.33 (29%) in optB88-vdW and 0.29 (25%) in RPBE. In rev-vdW-DF2, all of them were too strong. RPBE's error is mostly that of NH₃ and two alkanes, which it binds too weakly or not at all. In rev-vdW-DF2, 7 differences between them of over 0.2 eV (0.61 on average) were 25% off, and 100% had the right sign. So rev-vdW-DF2 missed our pass mark (0.2 eV and 25%, with differences under 50% off and 85% right in sign). Trends between faces are barely tested. No measured case had a halogen, a precursor or a large ligand, or was on Mo or a compound.", "That check is of clean faces. Among spectators only two values were checked, water's binding among O on Ru and CO's barrier to burning among O on Rh (with 0.44 of a layer, against the measured 0.5), and the mean absolute error was 0.18 eV (20% of the mean size) in rev-vdW-DF2, 0.33 (37%) in r²SCAN+rVV10, 0.18 (21%) in optB88-vdW and 0.27 (30%) in RPBE. These are too few for a pass.", "A lower arrangement may exist. A fragment that is no step's reactant has seldom had such a start.", "Of 161 random states and tops on covered faces, a search twice as long from another seed found one lower by over 0.1 eV for 29 (18%), by 1.12 eV at most, and only a higher one for 25. It found one for 1 of the 2 that had none.", "In 14 random cases with no spin in the narrower cells, VASP's r²SCAN+rVV10 gave the saddles' heights over their two ends within 0.008 eV of this program's on average (1.0% of their mean size), and 0.04 eV at worst."], "search": "The learned potential PET-MAD relaxed 73 starts, and then 32 changes to the lowest. Another learned potential relaxed the lowest again. DFT relaxed 4 of the proposed structures.", "reaction": "N2(g) → N2*", "its_energy_eV": {"covered": {"rev-vdW-DF2": -0.86, "r²SCAN+rVV10": -0.98, "optB88-vdW": -0.85, "RPBE": -0.23, "range": "0.75 eV, 103% of their mean size (0.13 eV without RPBE)", "signs": "agree"}, "clean": {"rev-vdW-DF2": -0.74, "r²SCAN+rVV10": -0.84, "optB88-vdW": -0.73, "RPBE": -0.31}}, "rise_from_the_clean_face_eV": {"rev-vdW-DF2": -0.12, "r²SCAN+rVV10": -0.14, "optB88-vdW": -0.12, "RPBE": 0.07, "range": "0.21 eV, 187% of their mean size (0.02 eV without RPBE)", "signs": "differ, but only by RPBE's"}, "in_rev-vdW-DF2": {"bonded": "N to 1 Ru", "bonded_on_the_clean_face": "N to 1 Ru", "bonds_to_the_slab_Å": {"N2–Ru(s)": [1.93]}, "own_bonds_Å": {"N1–N2": 1.13}, "bader_charge_e": -0.35, "bader_charges_e": {"N1": -0.05, "N2": -0.3}, "work_function_eV": {"the_layer_alone": 3.97, "with_it": 4.13}, "wavenumbers_cm-1": "86 100 367 375 382 2047", "to_the_nearest_spectators_Å": ["N1–H(l) 2.68", "N2–C(l) 3.26", "N1–H(l) 3.30"], "structure_Å": "N1 0.00 0.00 3.08; N2 -0.03 0.00 1.95; Ru(s) -0.09 -0.01 0.01; H(l) -1.92 -1.80 2.57; C(l) -1.57 2.86 2.07; H(l) 3.04 1.12 2.46"}, "notes": ["Some of the clean face's values are from a cell of another width."], "run_times": ["a search for a fragment's layers with the learned potential PET-MAD (180 atoms): 3,117 s on 16 vCPUs (AMD EPYC).", "anneals by molecular dynamics, and relaxations with a learned potential, and not DFT (130 atoms): 112 s on one shared H100.", "relaxations with a learned potential, and not DFT, 2 runs (130 to 132 atoms): 1 s each on one shared H100.", "rev-vdW-DF2 relaxation of a slab in our DFT code, 8 runs (130 to 132 atoms): 353 to 1,122 s each on 16 vCPUs (AMD EPYC, Intel Xeon).", "rev-vdW-DF2 single point on a slab in our DFT code, with a search for lower electronic states, 4 runs (130 to 132 atoms): 76 to 1,482 s each on 16 vCPUs (AMD EPYC, Intel Xeon).", "a search for a fragment's poses with the learned potential PET-MAD (102 atoms): 145 s on 16 vCPUs (Intel Xeon).", "a search for a fragment's poses among spectators with the learned potential PET-MAD (132 atoms): 531 s on 16 vCPUs (AMD EPYC).", "r²SCAN+rVV10 single point on a slab in our DFT code, with a search for lower electronic states, 2 runs (130 to 132 atoms): 433 to 490 s each on 16 vCPUs (AMD EPYC, Intel Xeon).", "optB88-vdW single point on a slab in our DFT code, with a search for lower electronic states, 2 runs (130 to 132 atoms): 132 to 201 s each on 16 vCPUs (AMD EPYC, Intel Xeon).", "RPBE single point on a slab in our DFT code, with a search for lower electronic states, 2 runs (130 to 132 atoms): 126 to 175 s each on 16 vCPUs (AMD EPYC, Intel Xeon).", "rev-vdW-DF2 force constants of an adsorbate by finite differences in our DFT code (132 atoms): 1,222 s on 16 vCPUs (Intel Xeon)."]}